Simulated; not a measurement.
{"formula": "Ca4AsTe2Br", "space_group": "P2/m", "property": "Bader charges", "method": {"name": "r²SCAN+rVV10, with Bader's analysis of the density", "program": "our DFT code", "known_error": "In our tests on over 100 crystals, our DFT code's and VASP's mean charges of an element differed by 0.01 e in the median, and by about 0.3 e at most, in perchlorates, where our DFT code's match a calculation with all the electrons."}, "notes": ["A Bader charge is not an oxidation state: in a salt it's usually smaller, and in an alloy it also counts how the atoms share the space.", "Our own script averages the atoms' charges, and gives any maximum of the density on a bond between two like atoms of a non-metal or metalloid to those atoms.", "The values leave out spin–orbit coupling.", "The remaining notes are on the crystal's structure and ground state.", "Without spin–orbit coupling, a narrow gap in r²SCAN+rVV10 of a compound of Sb, Te, Hg or Tl can be too wide as well as too narrow.", "With spin–orbit coupling a gap in r²SCAN+rVV10 is usually too narrow, so it needn't be nearer the real one than the gap without."], "structure": {"cell": {"a": 7.544, "b": 4.391, "c": 7.556, "beta": 108.84}, "sites": [["Ca", "2m", 0.2304, 0, 0.7558], ["Ca", "2n", 0.2278, 0.5, 0.2301], ["As", "1a", 0, 0, 0], ["Te", "1f", 0, 0.5, 0.5], ["Te", "1g", 0.5, 0, 0.5], ["Br", "1e", 0.5, 0.5, 0]], "relaxed_in": "r²SCAN+rVV10", "starting_structure": "a calculated one from the Alexandria database"}, "values": {"mean_charges_e": {"Ca": 1.47, "As": -2.02, "Te": -1.47, "Br": -0.89}, "mean_basin_volumes_Å3": {"Ca": 14.7, "As": 43.8, "Te": 48.0, "Br": 38.3}}, "ground_state": {"method": "r²SCAN+rVV10", "program": "our DFT code", "energy_above_hull_meV_per_atom": 39, "magnetic_order": "none"}, "run_times": {"this_property": ["Our DFT code, r²SCAN+rVV10 single point with Bader charges (8 atoms, 150 k-points): 26 s on 4 vCPUs (Intel Xeon)."]}}